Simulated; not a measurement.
{"formula": "Y4Ag", "space_group": "I4/mmm", "property": "orbital make-up of the electronic states", "method": {"name": "r²SCAN, with Löwdin's projections of the states", "program": "our DFT code", "known_error": "In our tests on 61 crystals, our DFT code and VASP agreed within 0.05 eV on a centre and 1 point on a share nine times in ten, but another choice of orbitals often changes a share by 10 to 60% of itself, and typically moves a centre by 0.1 eV, or by 0.3 for an early metal's d and 0.7 for a metal's p."}, "notes": ["Our DFT code projects the states on free atoms' orbitals, made orthogonal by Löwdin's method, and our own script averages over energy, so counts and shares are approximate."], "caution": "The crystal's structure or ground state is in some doubt; see the notes after the results.", "values": {"filled_shells": null, "shares_at_the_fermi_level_percent": null}, "structure": {"cell": {"a": 3.618, "c": 22.68}, "sites": [["Y", "4e", 0, 0, 0.194], ["Y", "4e", 0, 0, 0.4195], ["Ag", "2a", 0, 0, 0]], "relaxed_in": "r²SCAN", "starting_structure": "a calculated one from the Alexandria database"}, "ground_state": {"method": "r²SCAN", "program": "our DFT code", "energy_above_hull_meV_per_atom": 42, "magnetic_order": "antiferromagnetic"}, "notes_on_the_results": {"notes": ["A run for this analysis departs from the ground state's: the energy differs by over 25 meV per atom. So one of the two isn't converged, or they are in different states. For that reason its figures, which follow, don't count as the crystal's values. Filled states per atom, of the shells that this analysis covers, with their centre, and in brackets their mean energies around the 10% and the 90% mark: Y 4d, 2.1 electrons at −0.96 eV (−2.94 to −0.15); Ag 4d, 9.7 electrons at −5.16 eV (−5.44 to −4.80). Energies are from the Fermi level, and states are counted down to −12 eV, or −17 for Y 4d. A shell may have gaps between its marks, and a little weight in a distant band can pull either one far out. The d shell of Y is wide enough to take in part of its neighbours' states, so its count can be too high.", "A run for this analysis departs from the ground state's: the energy differs by over 25 meV per atom. So one of the two isn't converged, or they are in different states. For that reason its figures, which follow, don't count as the crystal's values. States at the Fermi level, per eV and per atom of each element: Y 4d 1.086 and Ag 4d 0.059. So the states there are 84% Y 4d, 1% Ag 4d and 15% in other orbitals. The d shell of Y is wide enough to take in part of its neighbours' states, so its share can be too high. All the states, of both spins, per eV and atom: 1.039 at the Fermi level. Below it they average 1.399 over 0.3 eV and 0.968 over 1.5 eV, and above it 1.776 and 1.223. Within 1.5 eV of the Fermi level, and averaged over about 0.1 eV, that density is highest (2.01) at +0.15 eV, and stays above half of that from −0.53 to +0.33 eV. It is lowest (0.61) at −1.40 eV.", "The remaining notes are on the crystal's structure and ground state.", "DFT often gives a metal weak moments that the real one lacks, so this one's may not be real."]}, "run_times": {"this_property": ["Our DFT code, r²SCAN single point with density of states, 4 runs (10 atoms, 2,916-point k-mesh for the density of states, spin-polarised): from 3.7 min (500 k-points) to 11 min (1,800 k-points) on 16 vCPUs (AMD EPYC), summing to 28 min."]}}